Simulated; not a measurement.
{"fragment": "AlCpCl2", "formula": "AlC5H5Cl2", "abbreviations": {"Cp": "cyclopentadienyl, C5H5"}, "face": "θ-CuAl₂(001)", "about": "Part of a network of reactions for the thermal atomic layer deposition of CuAl2 on itself. The slab was cut from the crystal at rev-vdW-DF2's lattice (a = 6.044, c = 4.870 Å), and is 7.1 Å thick, with its lowest 55% of atoms held and Al outermost. In rev-vdW-DF2 it had the lowest surface energy of 29 endings of 9 low-index faces that aren't polar, each in its smallest cell, at chemical potentials midway between those of the film's equilibria with its two neighbouring solids. In rev-vdW-DF2's tests of this slab with Cl, CO and an adatom, a finer k-mesh than the energies' moved an energy of adsorption by up to 0.07 eV (5.8%), a wider cell (where the site was the same) by 0.02 eV (1.8%), and more held layers by 0.10 eV (8.0%), where the percentages are of those energies' mean size. The film is taken to be this form of the crystal, though it may grow in another, or be amorphous.", "method": "Plane-wave PAW DFT. rev-vdW-DF2 made the structures and vibrations, from starts that learned potentials proposed, and r²SCAN+rVV10, optB88-vdW and RPBE are single points on those structures. optB88-vdW is close kin to rev-vdW-DF2, so their agreement shows little, and RPBE has no dispersion, so it binds large fragments too weakly. A star marks what is adsorbed. Each fragment is alone in its cell on a clean face, where a film that grows is crowded and rough. Energies are electronic, with no zero-point energy unless they say so. The slab is Al64Cu24, with its lowest 48 atoms held, in a cell of 1.46 nm² by 25 Å, with a dipole correction. Its k-mesh is 3×3 for structures and 3×3 for energies, which are extrapolated from a Gaussian smearing of 0.2 eV. Each energy had a search for lower electronic states. rev-vdW-DF2's also tested for a magnet, and the other methods have spin only where it found one. Free molecules and solids were relaxed in rev-vdW-DF2 too, in cells and meshes of their own, and each method has one cutoff for them and the slab. Atoms count as bonded within 1.22 times the sum of their covalent radii plus 0.1 Å, and hollows of different stacking aren't told apart. Wavenumbers are with the slab held still, so by the reduced mass the stretch of a bond to one of its atoms is too low, by up to about half where that atom is much the lighter.", "search": "The learned potential PET-MAD relaxed 112 starts, which were made by docking it at random sites. It then tried 96 changes to the lowest. Another learned potential relaxed 144 more starts. DFT relaxed 5 of the proposed structures.", "known_errors": ["Against 9 binding energies of H, O and small molecules on Ru, Rh and Ir, derived from measurements, the mean absolute error was 0.33 eV (29% of the mean size) in rev-vdW-DF2, 0.49 (43%) in r²SCAN+rVV10, 0.33 (29%) in optB88-vdW and 0.29 (25%) in RPBE. In rev-vdW-DF2, all of them were too strong. RPBE's error is mostly that of NH₃ and two alkanes, which it binds too weakly or not at all. In rev-vdW-DF2, 7 differences between them of over 0.2 eV (0.61 on average) were 25% off, and 100% had the right sign. So rev-vdW-DF2 missed our pass mark (0.2 eV and 25%, with differences under 50% off and 85% right in sign). Trends between faces are barely tested. No measured case had a halogen, a precursor or a large ligand, or was on Mo or a compound.", "In all 26 whole reactions that were checked against tabulated enthalpies (of metal halides, carbonyls and RuO₄), all four methods put the way from the gaseous precursor to the film too far uphill, by a mean 1.6 to 1.9 eV a molecule (47% to 57% of the mean size). Their spread doesn't show this error, and how it's shared among the steps is unknown.", "A random 75 early fragments were searched again, about three times as hard and from another seed. In rev-vdW-DF2 that found a state over 0.1 eV lower (3% of a mean formation energy) in 6 of them, by at most 0.8 eV. The larger ones among them had had about 50 to 65 starts on PET-MAD, where later ones have 112."], "first_starts_that_became_something_else_on_PET-MAD": {"Al(Cp)* + 2 Cl*": 10, "AlCpCl* + Cl*": 6, "Al(CHCHCHCHCH)Cl2*": 1}, "adsorption_energy_eV": {"reaction": "AlCpCl2(g) → AlCpCl2*", "rev-vdW-DF2": -1.75, "r²SCAN+rVV10": -1.6, "optB88-vdW": -1.89, "RPBE": -0.79, "range": "1.10 eV, 73% of their mean size (0.29 eV without RPBE)", "signs": "agree"}, "formation_energy_eV": {"reaction": "Al(solid) + 5 CH4(g) + 2 HCl(g) → AlCpCl2* + 8.5 H2(g)", "rev-vdW-DF2": 1.91, "r²SCAN+rVV10": 2.61, "optB88-vdW": 1.53, "RPBE": 3.64, "range": "2.11 eV, 87% of their mean size (1.08 eV without RPBE)", "signs": "agree"}, "desorption": {"about": "Whole, by detailed balance with an ideal gas, assuming that every collision sticks with no barrier, on 15 sites a nm². It may react sooner. The adsorbate's atoms vibrate harmonically on a rigid slab, with imaginary modes and those under 50 cm⁻¹ raised to that, which understates the entropy of what is loosely bound.", "°C": [200, 300, 400], "rev-vdW-DF2_zero_point_change_on_adsorbing_eV": -0.02, "free_energy_of_adsorption_at_10_Pa_eV": {"rev-vdW-DF2": [-0.48, -0.23, 0.03], "r²SCAN+rVV10": [-0.33, -0.08, 0.17], "optB88-vdW": [-0.62, -0.37, -0.11], "RPBE": [0.48, 0.74, 0.99]}, "log10_rate_constant_per_s": {"rev-vdW-DF2": [-1.3, 1.8, 3.9], "r²SCAN+rVV10": [0.2, 3.1, 5.0], "optB88-vdW": [-2.8, 0.5, 2.9], "RPBE": [8.9, 10.2, 11.1], "range": [11.7, 9.7, 8.2], "range_without_RPBE": [3.0, 2.6, 2.1]}}, "in_rev-vdW-DF2": {"bonded": "Al to 1 Al; Cl to 1 Al (×2)", "bonds_to_the_slab_Å": {"Al1–Al(s)": [2.53], "Cl12–Al(s)": [2.36], "Cl13–Al(s)": [2.34]}, "own_bonds_Å": {"Al1–C2": 2.35, "Al1–C4": 2.1, "C2–C4": 1.44, "Al1–C6": 2.31, "C4–C6": 1.44, "C6–C8": 1.41, "C2–C10": 1.41, "C8–C10": 1.42, "Al1–Cl12": 2.46, "Al1–Cl13": 2.52}, "bader_charge_e": -1.34, "bader_charges_e": {"Al1": 1.18, "C2": -0.18, "C4": -0.39, "C6": -0.21, "C8": -0.1, "C10": -0.09, "Cl12": -0.89, "Cl13": -0.87}, "work_function_eV": {"clean": 4.06, "with_it": 4.15}, "largest_move_of_a_slab_atom_Å": 0.38, "wavenumbers_cm-1": "38 42 54 62 65 104 113 121 145 163 175 181 225 252 452 593 597 755 761 792 829 835 860 881 996 998 1053 1055 1114 1242 1332 1352 1416 1437 3104 3118 3125 3142 3148", "poses_and_their_eV_above_it_on_the_structures_mesh": [["Al to 1 Al; Cl to 1 Al (×2)", 0.0], ["Al to 4 Al and 1 Cu; C to 1 Al (×3); Cl to 1 Al (×2)", 0.2], ["Al to 2 Al; C to 1 Al (×3); Cl to 1 Al", 0.23]], "structure_Å": "Al1 0.00 0.00 2.63; C2 0.13 1.66 4.30; H3 1.12 2.08 4.49; C4 -0.31 0.34 4.68; H5 0.23 -0.35 5.32; C6 -1.67 0.21 4.22; H7 -2.29 -0.67 4.36; C8 -2.03 1.41 3.57; H9 -2.98 1.59 3.07; C10 -0.93 2.30 3.62; H11 -0.89 3.29 3.17; Cl12 -0.31 -2.44 2.55; Cl13 2.51 -0.20 2.60; Al(s) -0.09 0.74 0.21; Al(s) -0.87 -2.26 0.26; Al(s) 2.99 -0.21 0.31"}, "run_times": ["a search for a fragment's poses with the learned potential PET-MAD (101 atoms): 783 s on 16 vCPUs (Intel Xeon).", "relaxations with a learned potential, and not DFT (101 atoms): 26 s on one shared H100.", "rev-vdW-DF2 relaxation of a slab, 6 runs (88 to 101 atoms): 45 to 700 s each on 16 vCPUs (AMD EPYC, Intel Xeon).", "rev-vdW-DF2 single point on a slab, with a search for lower electronic states, 3 runs (88 to 101 atoms): 29 to 243 s each on 16 vCPUs (AMD EPYC).", "r²SCAN+rVV10 single point on a slab, with a search for lower electronic states, 2 runs (88 to 101 atoms): 112 to 154 s each on 16 vCPUs (AMD EPYC).", "optB88-vdW single point on a slab, with a search for lower electronic states, 2 runs (88 to 101 atoms): 32 to 51 s each on 16 vCPUs (AMD EPYC).", "RPBE single point on a slab, with a search for lower electronic states, 2 runs (88 to 101 atoms): 34 to 138 s each on 16 vCPUs (AMD EPYC).", "rev-vdW-DF2 force constants of an adsorbate by finite differences in the DFT code, 3 runs (101 atoms): 850 to 1,645 s each on 16 vCPUs (AMD EPYC, Intel Xeon)."]}